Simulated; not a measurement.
{"formula": "Fe3(AsO4)2(O2)4", "space_group": "P-1", "property": "effective masses", "method": {"name": "r²SCAN+U without spin–orbit coupling or phonons, as the bare bands' conductivity masses, averaged over each edge's carriers at 300 K", "program": "The DFT code and BoltzTraP2 26.3.1"}, "notes": ["A carrier's mass is the harmonic mean over directions.", "The distance to the next band is the least at one k-point, among the states within 0.1 eV of the edge.", "The moments are held in their order, which a real crystal may have lost at 300 K. Another order, even of nearly the same energy, can halve or double a heavy mass.", "Values are capped at 50 mₑ. A heavier mass is only rough, and the interpolation's noise can make it far too light.", "These masses can depend strongly on the U, and with the same U two codes differed by a quarter in one of our tests. Real carriers in such a crystal may hop as small polarons, which are left out.", "The remaining notes are on the crystal's structure and ground state.", "A non-collinear magnetic order, of which none was calculated, may be lower.", "In our tests on oxides, the gap in r²SCAN with a U missed measured ones by 0.5 eV on average, and was about as often too wide as too narrow.", "r²SCAN+U can choose the wrong magnetic order, or give one to a crystal that really has none."], "caution": "Some of these results are doubtful; see the notes after them.", "values": {"electron_mass_mₑ": 5.0, "electron_masses_by_direction_mₑ": {"at 2° from b": 1.7, "at 6° from the normal to the bc plane": "over 50", "normal to the ab plane": "over 50"}, "electron_density_of_states_mass_mₑ": 8.3, "effective_density_of_conduction_states_at_300_K_per_cm3": 6e+20, "distance_to_the_next_conduction_band_of_its_spin_eV": 0.13, "hole_mass_mₑ": 7.7, "hole_masses_by_direction_mₑ": {"along b": 2.9, "at 5° from the normal to the bc plane": 23, "normal to the ab plane": "over 50"}, "hole_density_of_states_mass_mₑ": 8.3, "effective_density_of_valence_states_at_300_K_per_cm3": 6e+20, "distance_to_the_next_valence_band_of_its_spin_eV": 0.05}, "structure": {"cell": {"a": 4.716, "b": 7.213, "c": 7.915, "alpha": 99.16, "beta": 93.34, "gamma": 102.89}, "sites": [["Fe", "1a", 0, 0, 0], ["Fe", "2i", 0.0314, 0.6545, 0.3898], ["As", "2i", 0.4514, 0.3097, 0.3147], ["O", "2i", 0.0222, 0.0841, 0.661], ["O", "2i", 0.082, 0.7128, 0.0294], ["O", "2i", 0.1484, 0.3831, 0.3873], ["O", "2i", 0.1898, 0.0887, 0.7962], ["O", "2i", 0.2298, 0.6982, 0.1595], ["O", "2i", 0.3257, 0.4964, 0.7403], ["O", "2i", 0.3478, 0.138, 0.1397], ["O", "2i", 0.3997, 0.7754, 0.5243]], "relaxed_in": "r²SCAN+U (U = 2.5 eV on Fe)", "starting_structure": "a calculated one from the Alexandria database"}, "ground_state": {"method": "r²SCAN+U", "program": "dft", "energy_above_hull_meV_per_atom": 151, "magnetic_order": "antiferromagnetic", "kind_of_order_is_decided_in_this_method": null}, "notes_on_the_results": {"notes": ["Electrons: 1.72 mₑ at 2° from b, 95 at 6° from the normal to the bc plane and 1900 normal to the ab plane, with a harmonic mean of 5.05. Their density-of-states mass, with all bands and valleys, is 8.27 mₑ. At the edge's own wavevector, the next band of its spin lies 0.23 eV higher. Among the states within 0.1 eV of the edge, that vertical distance falls to about 0.13 eV.", "Holes: 2.92 mₑ along b, 22.8 at 5° from the normal to the bc plane and 690 normal to the ab plane, with a harmonic mean of 7.72. Their density-of-states mass, with all bands and valleys, is 8.35 mₑ. At the edge's own wavevector, the next band of its spin lies 0.11 eV lower. Among the states within 0.1 eV of the edge, that vertical distance falls to about 0.05 eV.", "The gap of these bands, 0.67 eV, is well under HSE06's, 1.12, but HSE06 can overstate the gaps of such compounds, so either may be the nearer.", "The magnetic cell is twice as large as the crystal's primitive cell. That folds the bands, so the next band can be the same one, brought from another wavevector.", "The remaining notes are on the crystal's structure and ground state.", "The crystal's relaxation began in space group C2/m with 21 atoms in the primitive cell, and didn't keep that symmetry.", "Another structure of this formula, one from the Materials Project in space group P1, lies 9 meV per atom below the crystal.", "The crystal holds O₂ or O₃ units that are hardly reduced. They gain from oxygen's fitted energy without having reacted, so it looks more stable than it is.", "Against the structure on which the magnetic orders were first compared, the lowest one's relaxation strains the crystal by up to 3.2% and shifts atoms by up to 0.12 Å."], "on_the_method": {"known_error": "We have no test on magnets or on bands as narrow as its electrons' and holes', whose masses depend strongly on the functional and the U, and whose real carriers often hop as small polarons."}}, "run_times": {"this_property": ["r²SCAN+U single point with band energies, 6 runs (42 atoms, 84 k-points, spin-polarised): from 82 s (bands at 2 k-points) to 8.7 min (bands at 296 k-points) on 16 vCPUs (Intel Xeon), summing to 28 min.", "BoltzTraP2, band interpolation and Boltzmann transport (42 atoms, 12 bands, 512 irreducible k-points): 8 s on 4 vCPUs (AMD EPYC).", "Together these used 7.4 vCPU-hours."]}}